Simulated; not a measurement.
{"formula": "Y2O3", "space_group": "Ia-3", "property": "point defect", "of": {"defect": "N on O's site"}, "method": {"name": "r²SCAN supercell at one k-point, searched from several starting structures in PBEsol, corrected for its size, and set against HSE06's band edges, with the energies of the states that are stable or nearly so from a larger supercell of 160 atoms", "program": "VASP 6.6.1, with our DFT code for the band edges and the permittivity, and pydefect 0.10.1 for the correction", "known_error": "Twenty-four acceptors' levels were 0.26 eV from measured ones on average, and mostly too deep; formation energies were 0.5 eV off for Schottky and Frenkel pairs, nearly all in halides, and a like calculation of neutral oxygen vacancies was 0.8 eV off; those tests had no larger supercell, with which 21 acceptors' error fell from 0.22 to 0.16 eV."}, "notes": ["The remaining notes are on the crystal's structure and ground state.", "The gap in r²SCAN is typically 20 to 30% too narrow, by our tests."], "caution": "Some of these results are doubtful; see the notes after them.", "values": {"host_band_gap_eV": 5.65, "stable_charges": null, "transition_levels": [{"charges": "+3/+2", "above_valence_band_eV": 1.12, "below_conduction_band_eV": 4.53}, {"charges": "+2/+1", "above_valence_band_eV": null, "below_conduction_band_eV": null}, {"charges": "+1/0", "above_valence_band_eV": null, "below_conduction_band_eV": null}, {"charges": "0/-1", "above_valence_band_eV": 2.46, "below_conduction_band_eV": 3.2}], "formation_energy_with_fermi_level_at_valence_band_top_eV": {"+3": -2.27, "+2": -1.15, "+1": null, "0": 2.06, "-1": 4.51}, "formation_energy_with_fermi_level_in_mid_gap_eV": 1.69, "growth_for_these_energies": {"favours_the_defect": "most", "chemical_potentials_from_elements_at_0_K_eV": {"N": -1.03, "O": -4.53}, "in_equilibrium_with": ["N₂ gas at 1000 K and 1 bar", "solid YN from the Materials Project"]}, "unpaired_electrons": {"+3": 2, "+2": 1, "+1": 0, "0": 1, "-1": 0}, "capture_of_a_carrier": {"charge_before": 0, "captures": "electron", "zero_phonon_line_eV": 3.19, "relaxation_energy_eV": 1.11, "mean_phonon_energy_meV": 51, "huang_rhys_factor": 21.7, "classical_barrier_to_nonradiative_capture_eV": 0.98, "emission_peak_if_radiative_eV": 2.09, "emission_width_at_300_K_eV": 0.64}}, "structure": {"cell": {"a": 10.61}, "sites": [["Y", "8a", 0, 0, 0], ["Y", "24d", 0.2826, 0, 0.25], ["O", "48e", 0.0983, 0.1408, 0.6299]], "relaxed_in": "r²SCAN", "starting_structure": "a measured one from the Crystallography Open Database"}, "ground_state": {"method": "r²SCAN", "program": "our DFT code", "energy_above_hull_meV_per_atom": 0, "magnetic_order": "none"}, "notes_on_the_results": {"notes": ["Charges from +3 to −1 were calculated, in a supercell of 80 atoms whose images lie 10.6 Å apart. There, at one mean-value k-point, away from Γ, VASP relaxed 37 defect structures with PBEsol, and then, with r²SCAN, the best at each charge that the defect held. A relaxation stops, often at its first step in the second functional, once it is predicted to gain under 4 meV more in the first or 8 meV in the second, and that gain is counted. One that runs out of steps may have up to 50 meV left. The size correction (after Kumagai and Oba) uses a static permittivity of 12.8.", "Aligned by the mean electrostatic potential, HSE06's valence-band top lies 0.74 eV below r²SCAN's, and its conduction-band bottom 0.24 eV above r²SCAN's, whose gap is 4.67 eV with the supercell's settings. Unless it is said below, a deep level stays put while those edges move, so its depth changes by that edge's shift.", "With r²SCAN, VASP also relaxed the states that are stable or nearly so in a larger supercell, of 160 atoms whose images lie 15.0 Å apart, and corrected them likewise. That changed their energies by +0.18 eV at +3, +0.04 eV at +2, −0.02 eV at +1, 0.00 eV at 0 and +0.01 eV at −1. The results include those changes, while the structures, the relaxation that follows a capture and any other state's energy are the first cell's. Counting from the valence-band top, the first cell alone gave (+3/+2) at 1.26 eV; (+2/0) at 1.62 eV; (0/−1) at 2.44 eV. Not all of that is settled. A still larger cell might move (+3/+2) by up to as much again, either way.", "At a charge of −1, it has 4 Y at 2.21 to 2.29 Å, where O had 4 Y at 2.25 to 2.33 Å. At a charge of 0, with one unpaired electron and 69% of the atoms' spin on one N, it has 4 Y at 2.30 to 2.41 Å, where O had 4 Y at 2.25 to 2.33 Å. At a charge of +2, with one unpaired electron and 85% of the atoms' spin on one N and one O, it has 1 O at 1.38 Å and 1 Y at 2.31 Å, where O had 4 Y at 2.25 to 2.33 Å (of which 3 Y are now 2.53 to 3.39 Å away), and lies 0.9 Å off the site, and one O atom has moved 0.9 Å towards the defect's site. At a charge of +3, with two unpaired electrons and 85% of the atoms' spin on one N and one O, it has 1 O at 1.28 Å and 1 Y at 2.45 Å, where O had 4 Y at 2.25 to 2.33 Å (of which 3 Y are now 2.65 to 3.56 Å away), and lies 1.1 Å off the site, and one O atom has moved 0.9 Å towards the defect's site.", "At a charge of 0 the defect can capture an electron from the conduction-band bottom, which frees 3.19 eV. The atoms then move, by 2.2 amu^½ Å in mass-weighted distance, and give 1.11 eV to phonons, so the emission peaks at 2.09 eV. Of that relaxation, 0.35 eV is the correction for the cell's size, mostly for the ions' polarisation beyond it. The motion and its forces are only those within the cell. By the forces that set off that motion, the phonons' mean energy is 51 meV, and so the Huang–Rhys factor is 22. That makes the band 0.56 eV wide at half its height in the cold, and 0.64 eV at 300 K. The two states' parabolas cross 0.98 eV up, which is the classical barrier to capture without light. Any error in HSE06's gap passes into these energies. Stiff modes rule the phonons' mean energy, so the Huang–Rhys factor is a lower bound. The electron is taken from its band's edge, though by this method it first traps itself in this crystal, by perhaps 0.41 eV, which would lower the zero-phonon line by as much. In our tests in GaN, this method's emission peaks were 0.15 to 0.9 eV too low.", "The closed shell at a charge of +1 came out unstable beside a stable open one, from whose structure it wasn't started. So a lower form or spin of it may have been missed, and its energy and levels aren't settled.", "These numbers aren't settled, and are only for information. The charges that came out stable are +3, +2, 0 and −1. With the Fermi level at the valence-band top, the formation energy came out at 0.78 eV at a charge of +1. Counted from the valence-band top, the runs put the level (+2/0) at 1.60 eV.", "N₂ and O₂ are taken as no richer than at 1000 K and 1 bar, and all else is at 0 K. With the Fermi level less than 0.76 eV above the valence-band top, or less than 1.14 eV below the conduction-band bottom, its energy is below zero, so it would form until it had pushed the Fermi level back.", "Its structure at a charge of +1 isn't described here, and may differ by bonds that are broken or made. No charge more positive than +3 was calculated, though it may reach one, so a level may be missing, and the formation energy too high. Each charge's spin was chosen in PBEsol, at a k-point that splits degenerate levels, so a higher one may be the true one. Only the nearest neighbours are listed, so longer bonds may be left out. HSE06 often makes so wide a gap too narrow, by a few tenths of an eV or, in the widest, by over 2 eV, so levels may lie further from one edge or both than is given, and one just inside the true gap may be missed. The edges' error also passes into the formation energies of charged states, and of those with a shallow or localised carrier.", "The remaining notes are on the crystal's structure and ground state.", "Only estimates put some other structures of this formula higher, so one may still be lower. They rest partly on a stored DFT result in ABINIT's r²SCAN, shifted by a fit to the scale of our DFT code's r²SCAN, and partly on structures that a learned potential relaxed, and DFT didn't."]}, "run_times": {"this_property": ["Our DFT code, r²SCAN single point (40 atoms, 3×3×3 k-mesh): 11 s on 4 vCPUs (Intel Xeon 6975P-C).", "Our DFT code, HSE06 single point with band energies (40 atoms, 2×2×2 k-mesh, bands at 2 k-points): 1.7 min on 16 vCPUs (AMD EPYC).", "Our DFT code, r²SCAN single point with band energies (40 atoms, 32 k-points, bands at 4 k-points): 79 s on 4 vCPUs (AMD EPYC 7R43).", "Our DFT code, r²SCAN DFPT Γ-point phonons, permittivity and Born charges with their ground state (40 atoms, 3×3×3 k-mesh, further k-points of its own for the field's response): 6 s on one H100 GPU.", "pydefect, finite-size charge corrections, 44 runs: 2 to 4 s each on 4 vCPUs, summing to 96 s.", "Its runs, timed or not, include those on the perfect crystal, and any on an element, but not those behind its hull of competing phases."]}}